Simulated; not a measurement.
{"formula": "TiV4Si3", "space_group": "I4/mcm", "property": "electric field gradients and quadrupole couplings", "method": {"name": "r²SCAN", "program": "dft", "known_error": "In our tests on 74 crystals, none a known magnet or with a U, 83 quadrupole couplings lay typically 10% from the measured ones, but small ones can be far off, and in four salts with nearly degenerate d orbitals Fe's Mössbauer splittings were mostly 1.6 to 3 times too large."}, "notes": ["The gradients are for atoms at rest. Vzz is the tensor's principal value of largest size. A coupling is the size of eQVzz/h, for the isotope's tabulated quadrupole moment Q (Stone, IAEA, INDC(NDS)-0833, 2021). A site's number counts its element's sites in the structure's order.", "The gradients are those of the magnetic state, whose order, uneven filling of the orbitals or slight distortion can give a site a gradient or an asymmetry that the structure's symmetry forbids. Where it makes a site's atoms differ, the largest is given. An NQR line leaves out the hyperfine field of that order, which would split it."], "caution": "Some of these results are doubtful; see the notes after them.", "structure": {"cell": {"a": 9.53, "c": 4.706}, "sites": [["Ti", "4b", 0, 0.5, 0.25], ["V", "16k", 0.0732, 0.2209, 0], ["Si", "4a", 0, 0, 0.25], ["Si", "8h", 0.1699, 0.6699, 0]], "relaxed_in": "r²SCAN", "starting_structure": "a calculated one from the Materials Project"}, "values": {"sites": {"Ti": {"Vzz_1e21_V_per_m2": 5.78, "asymmetry": 0.0, "isotope": "49Ti", "quadrupole_coupling_size_MHz": 34.5, "highest_NQR_line_MHz": 7.4}, "V": {"Vzz_1e21_V_per_m2": 0.95, "asymmetry": 0.27, "Vzz_axis": "at right angles to c", "isotope": "51V", "quadrupole_coupling_size_MHz": 1.19, "highest_NQR_line_MHz": 0.253}, "Si1": {"Vzz_1e21_V_per_m2": 2.49, "asymmetry": 0.0}, "Si2": {"Vzz_1e21_V_per_m2": 3.14, "asymmetry": 0.44}}}, "ground_state": {"method": "r²SCAN", "program": "dft", "energy_above_hull_meV_per_atom": 91, "magnetic_order": "antiferromagnetic"}, "notes_on_the_results": {"notes": ["By Löwdin's projections, V's d orbitals hold 4.04 electrons, and dxy + dx²−y² − (dxz + dyz)/2 − dz² is +0.04, with z along the axis of Vzz. These counts move charge from anions to cations, so they compare only between sites with like neighbours, and to about 0.03 electron. A positive imbalance makes Vzz more positive, but uneven p orbitals, which aren't counted, often outweigh it.", "At Ti, Si1 and Si2, a coarser mesh of k-points may change the gradient by up to a quarter, or by 0.04 × 10²¹ V/m² where it is small.", "The remaining notes are on the crystal's structure and ground state.", "DFT often gives a metal weak moments that the real one lacks, so this one's may not be real."]}, "run_times": {"this_property": ["r²SCAN single point with electric field gradients, 2 runs (16 atoms, spin-polarised): 98 s (648 k-points) and 2.4 min (1,029 k-points) on 16 vCPUs (Intel Xeon).", "r²SCAN single point (16 atoms, 648 k-points, spin-polarised): 2.0 min on 16 vCPUs (Intel Xeon).", "Together these used 95 vCPU-minutes."]}}